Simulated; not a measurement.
{"formula": "NaSbCl2F4", "space_group": "P4_2/m", "property": "phonon spectrum", "method": {"name": "harmonic phonons by finite displacements in r²SCAN", "program": "The DFT code for the forces and phonopy 4.13 for the interpolation, with our own scripts for the force constants and sums", "known_error": "In our tests of r²SCAN on insulators without moments, the highest optical frequency at Γ, without any longitudinal shift, was typically 1.3% from the measured one (91 crystals) and the entropy at 298 K 1.2% (62), with nine in ten within about 6 and 4%, but one soft polar mode was 30% too low."}, "notes": ["The force constants are from frozen waves at 6 distinct wavevectors, on a superlattice that is at least 11 Å across.", "The LO–TO splitting is from Born charges and ε∞ found by perturbation theory with r²SCAN.", "The optical frequencies at Γ are without the shift of the longitudinal modes.", "The sums over the modes are given whether or not the crystal survives to each temperature, and leave out anharmonicity and thermal expansion.", "An instability between the calculated wavevectors could be missed, as could a weak one to a uniform strain.", "The Debye temperature is that of a Debye spectrum with the same mean frequency, and can lie far from the usual one, which rests on the sound waves.", "The dispersion's lines are in the reciprocal axes of the conventional cell, and run from Γ up to the wave that doubles the primitive cell. A point with * is interpolated, which is least sure for the lowest branches, and can make a real mode imaginary. At ζ = 0 the longitudinal modes have their shift for that direction.", "The values leave out spin–orbit coupling.", "The remaining notes are on the crystal's structure and ground state.", "The gap of a halide in r²SCAN is typically 25 to 35% too narrow, by our tests."], "caution": "Some of these results are doubtful; see the notes after them.", "structure": {"cell": {"a": 5.763, "c": 9.646}, "sites": [["Na", "2e", 0, 0, 0.25], ["Sb", "2c", 0, 0.5, 0], ["Cl", "4j", 0.3011, 0.2312, 0], ["F", "8k", 0.149, 0.6813, 0.1412]], "relaxed_in": "r²SCAN", "starting_structure": "a calculated one, made by putting other elements into a structure from the Materials Project or the Crystallography Open Database and relaxing it with the learned potential PET-OMat"}, "values": {"has_imaginary_modes": null, "highest_frequency_cm-1": 631, "optical_frequencies_at_gamma_cm-1": [15, 15, 39, 39, 56, 62, 68, 68, 70, 113, 126, 126, 128, 149, 163, 163, 167, 167, 168, 221, 222, 235, 235, 236, 239, 248, 253, 253, 258, 261, 261, 282, 282, 332, 335, 388, 388, 538, 538, 565, 571, 597, 601, 601, 623], "highest_longitudinal_frequency_at_gamma_cm-1": 631, "frequencies_at_zone_boundary_cm-1": {"Z": [8, 8, 11, 11, 39, 39, 47, 47, 63, 63, 66, 66, 126, 126, 128, 128, 161, 161, 166, 166, 168, 168, 228, 228, 235, 235, 240, 240, 253, 253, 255, 255, 261, 261, 282, 282, 333, 333, 388, 388, 539, 539, 568, 568, 600, 600, 627, 627], "R": [22, 26, 37, 37, 42, 43, 48, 58, 60, 66, 68, 68, 117, 117, 126, 130, 147, 150, 152, 164, 169, 170, 221, 223, 229, 234, 240, 249, 249, 253, 255, 255, 261, 268, 293, 308, 331, 332, 396, 402, 541, 545, 565, 566, 598, 599, 612, 621], "X": [24, 25, 28, 39, 42, 47, 48, 55, 61, 64, 66, 73, 117, 118, 120, 130, 146, 147, 158, 164, 166, 172, 222, 224, 228, 236, 236, 248, 249, 254, 254, 255, 263, 264, 293, 311, 331, 333, 397, 403, 539, 541, 566, 566, 604, 607, 608, 613], "M": [32, 36, 38, 38, 43, 53, 54, 54, 55, 63, 68, 80, 115, 115, 125, 126, 142, 148, 148, 154, 166, 166, 224, 224, 229, 237, 248, 248, 253, 255, 257, 257, 264, 264, 294, 296, 341, 341, 392, 395, 538, 546, 574, 574, 602, 603, 603, 613], "A": [34, 34, 40, 40, 48, 48, 54, 54, 61, 61, 73, 73, 117, 117, 125, 125, 149, 149, 149, 149, 163, 163, 224, 224, 232, 232, 248, 248, 255, 255, 258, 258, 263, 263, 295, 295, 341, 341, 393, 393, 543, 543, 572, 572, 605, 605, 607, 607]}, "dispersion_cm-1": {"(ζ, 0, 0)": {"ζ = 0": [0, 0, 0, 15, 21, 39, 39, 56, 62, 69, 69, 70, 113, 126, 126, 128, 149, 163, 163, 167, 168, 171, 221, 222, 235, 236, 239, 239, 248, 253, 253, 258, 261, 261, 282, 318, 332, 335, 388, 406, 538, 538, 565, 571, 597, 601, 619, 623], "ζ = 1/4*": [16, 17, 24, 29, 38, 44, 46, 55, 58, 65, 69, 70, 113, 124, 125, 128, 148, 154, 161, 163, 169, 171, 222, 224, 232, 236, 236, 244, 249, 252, 254, 260, 260, 263, 288, 315, 332, 334, 393, 405, 538, 540, 565, 568, 599, 603, 616, 617], "ζ = 1/2": [24, 25, 28, 39, 42, 47, 48, 55, 61, 64, 66, 73, 117, 118, 120, 130, 146, 147, 158, 164, 166, 172, 222, 224, 228, 236, 236, 248, 249, 254, 254, 255, 263, 264, 293, 311, 331, 333, 397, 403, 539, 541, 566, 566, 604, 607, 608, 613]}, "(ζ, ζ, 0)": {"ζ = 0": [0, 0, 0, 15, 21, 39, 39, 56, 62, 69, 69, 70, 113, 126, 126, 128, 149, 163, 163, 167, 168, 171, 221, 222, 235, 236, 239, 239, 248, 253, 253, 258, 261, 261, 282, 318, 332, 335, 388, 406, 538, 538, 565, 571, 597, 601, 619, 623], "ζ = 1/4*": [22, 22, 30, 37, 39, 48, 52, 55, 58, 64, 69, 71, 113, 123, 125, 126, 146, 154, 155, 156, 169, 171, 223, 224, 230, 237, 241, 246, 249, 251, 258, 259, 260, 263, 292, 309, 333, 338, 391, 404, 538, 542, 567, 569, 600, 602, 612, 616], "ζ = 1/2": [32, 36, 38, 38, 43, 53, 54, 54, 55, 63, 68, 80, 115, 115, 125, 126, 142, 148, 148, 154, 166, 166, 224, 224, 229, 237, 248, 248, 253, 255, 257, 257, 264, 264, 294, 296, 341, 341, 392, 395, 538, 546, 574, 574, 602, 603, 603, 613]}, "(0, 0, ζ)": {"ζ = 0": [0, 0, 0, 15, 15, 39, 39, 56, 62, 69, 69, 70, 126, 126, 126, 128, 163, 163, 165, 167, 167, 168, 222, 235, 235, 235, 236, 245, 248, 253, 253, 258, 261, 261, 282, 282, 332, 335, 388, 388, 538, 538, 565, 571, 601, 601, 623, 631], "ζ = 1/4*": [4, 4, 13, 13, 21, 43, 43, 51, 63, 66, 66, 69, 126, 126, 127, 128, 162, 162, 165, 167, 168, 168, 224, 233, 235, 235, 237, 243, 251, 253, 254, 257, 261, 261, 282, 282, 332, 335, 388, 388, 538, 538, 566, 570, 600, 600, 624, 630], "ζ = 1/2": [8, 8, 11, 11, 39, 39, 47, 47, 63, 63, 66, 66, 126, 126, 128, 128, 161, 161, 166, 166, 168, 168, 228, 228, 235, 235, 240, 240, 253, 253, 255, 255, 261, 261, 282, 282, 333, 333, 388, 388, 539, 539, 568, 568, 600, 600, 627, 627]}}, "density_of_states": {"bin_width_cm-1": 40, "percent_of_modes": [9, 16, 3, 12, 6, 10, 15, 4, 4, 3, 1, 0, 0, 4, 6, 7]}, "mean_frequency_cm-1": 243, "mean_frequency_by_element_cm-1": {"Na": 163, "Sb": 216, "Cl": 176, "F": 303}, "debye_temperature_of_the_mean_frequency_K": 466, "widest_gap_cm-1": 131, "branch_groups": [{"branches": 12, "range_cm-1": [0, 80], "kinetic_energy_percent": {"Cl": 36, "F": 36, "Sb": 23}}, {"branches": 4, "range_cm-1": [113, 130], "kinetic_energy_percent": {"Cl": 60, "F": 24, "Na": 11}}, {"branches": 6, "range_cm-1": [142, 173], "kinetic_energy_percent": {"Na": 64, "F": 20, "Cl": 13}}, {"branches": 12, "range_cm-1": [221, 268], "kinetic_energy_percent": {"F": 74}}, {"branches": 2, "range_cm-1": [282, 318], "kinetic_energy_percent": {"F": 75, "Sb": 12}}, {"branches": 2, "range_cm-1": [331, 341], "kinetic_energy_percent": {"Cl": 97}}, {"branches": 2, "range_cm-1": [388, 407], "kinetic_energy_percent": {"Cl": 66, "Sb": 32}}, {"branches": 2, "range_cm-1": [538, 546], "kinetic_energy_percent": {"F": 100}}, {"branches": 2, "range_cm-1": [565, 574], "kinetic_energy_percent": {"F": 98}}, {"branches": 4, "range_cm-1": [597, 631], "kinetic_energy_percent": {"F": 78, "Sb": 22}}], "zero_point_energy_meV_per_atom": 45.2, "vibrational_free_energy_meV_per_atom": {"50 K": 44, "100 K": 39, "200 K": 20, "298 K": -8, "600 K": -135, "1000 K": -361}, "vibrational_entropy_J_per_K_mol_atoms": {"50 K": 5.9, "100 K": 12.6, "200 K": 23.6, "298 K": 31.7, "600 K": 47.7, "1000 K": 60.1}, "isochoric_heat_capacity_J_per_K_mol_atoms": {"50 K": 7.1, "100 K": 12.7, "200 K": 18.8, "298 K": 21.5, "600 K": 23.9, "1000 K": 24.6}, "isochoric_specific_heat_at_298_K_J_per_g_K": 0.589, "mean_on_site_force_constant_N_per_m": {"Na": 41, "Sb": 634, "Cl": 100, "F": 145}, "rms_displacement_along_one_axis_at_298_K_Å": null, "rms_displacement_along_one_axis_at_0_K_Å": null, "rms_displacement_by_axis_at_298_K_Å": null}, "ground_state": {"method": "r²SCAN", "program": "dft", "energy_above_hull_meV_per_atom": 14, "magnetic_order": "none"}, "notes_on_the_results": {"notes": ["The mode of 8 cm⁻¹ at Z is within the calculation's noise of zero, and so might be imaginary.", "The zone's boundary is listed only where a wave doubles the cell. The softest mode there has 39% of its kinetic energy on Sb, 25% on F, 23% on Cl and 14% on Na, and moves the atoms mostly perpendicular to c. Na moves furthest.", "A mode at Γ or on the zone's boundary is too soft, beside the calculation's noise, to be sure of its frequency or that it's real, so the displacements are unsettled and may be far off, and the sums at 50 to 200 K are less sure than the rest."]}, "run_times": {"this_property": ["r²SCAN single point, 17 runs (16 atoms, 32 k-points): 8 to 13 s each on 4 vCPUs (AMD EPYC), summing to 2.7 min.", "r²SCAN single point, 49 runs (32 atoms, 16 k-points): 6 to 51 s each on 16 vCPUs, summing to 13 min.", "r²SCAN DFPT permittivity and Born charges with their ground state (16 atoms, 36 k-points, further k-points of its own for the field's response): 31 s on 16 vCPUs (Intel Xeon).", "phonopy, phonon spectrum and thermal properties from given force constants (16 atoms): 3 s on 4 vCPUs (AMD EPYC).", "phonopy, phonon density of states from given force constants (16 atoms): 2 s on 4 vCPUs (AMD EPYC).", "phonopy, phonon dispersion from given force constants (16 atoms): 1 s on 4 vCPUs (AMD EPYC).", "Together these used 3.8 vCPU-hours."]}}